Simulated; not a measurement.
{"title": "Selective deposition: a molecule's loss from a full layer of EtOH [ethanol] on hydroxylated monoclinic ZrO₂(-111), with 4.5 bridging OH per nm², by H₂ [hydrogen]", "notation": "A star marks what is bound to the surface. Where an atom or a bond is called the face's, it may be the layer's.", "scope": "Only a few sorts of loss were searched, and “the by-product” is whatever leaves the layer. No other isomer of what leaves was searched.", "series": [{"series": "Selective deposition: a molecule's loss from a layer of EtOH [ethanol] on each surface, by H₂ [hydrogen]", "what_changes": "the surface"}, {"series": "Selective deposition: a molecule's loss from a layer of each inhibitor on hydroxylated monoclinic ZrO₂(-111), with 4.5 bridging OH per nm², by H₂ [hydrogen]", "what_changes": "the inhibitor"}, {"series": "Selective deposition: a molecule's loss from a layer of EtOH [ethanol] on hydroxylated monoclinic ZrO₂(-111), with 4.5 bridging OH per nm², by each co-reactant", "what_changes": "the co-reactant"}], "method": {"slab": "The slab was cut from the bulk crystal, with 3 trilayers, of which the lowest is held. Water was split on it, at places that were sought with the learned potential PET-MAD and ranked in r²SCAN+rVV10. Its back has the same ending, which is held too. It carries a layer of C₂H₅O from EtOH, held by O–Zr bonds, in place of some of the face's OH (EtOH + OH* → C₂H₅O* + H₂O), with 6 in the cell, or 4.5 per nm². Learned potentials proposed that packing, and it's full by our own criterion. For each sort of loss up to three molecules were tried, from the half that the potential finds better held (or the nearest pairs, for a disulfide), and the easiest is given. A weaker one may go sooner, and the last ones later. For this record DFT relaxed all but the 45 held atoms of the slab's 162 (Zr₃₆C₁₂H₃₆O₇₈), in a periodic cell of 11.97 by 12.18 Å at 114° (1.33 nm²) that is 30 Å high.", "dft": "Plane-wave PAW DFT, with a cutoff of 540 eV (around which the plane waves fade out), the Γ point alone, Gaussian smearing of 0.01 eV and a dipole correction. Each gas is one molecule in a box, at the same cutoff. Structures were converged on r²SCAN+rVV10's own forces, to 0.03 eV/Å unless a doubt says otherwise, by our optimiser, in which a learned potential only chooses the next point. Each energy is then a single point with a search for lower electronic states, magnetic ones included. The values in HSE06-D3(BJ), optB88-vdW, rev-vdW-DF2 and ωB97M-V are such single points on r²SCAN+rVV10's structures, and not those methods' own minima or saddles.", "search_for_poses": "The bound state is the lowest unreacted one that the searches for reactions met, so only places near the reacting sites were tried.", "search_for_reactions": "The sorts of reaction were chosen by rule, from the molecule's groups and the face's sites. Each was searched with the potential PET-MAD (PET-MAD-S 1.6, learned from r²SCAN without spin), with D3(BJ) added, from many docked starts at a few sites of each kind, by climbing from half-made bonds and by driving them. DFT followed the likeliest paths of the likeliest sorts, going by their tops and by how firmly their products are held. A product is its own path's, and a lower one may lie at another site. A saddle has a negative curvature in DFT, and was followed down on both sides. No barrier was searched for between the gas, the bound state and a path's own start. A lower path, or another reaction altogether, may exist.", "warnings": "The optimiser's points go through the program's interface for dynamics, which can warn of a trajectory's energy whenever the search jumps to an unrelated structure. A real change of electronic state at a given structure shows against its single point, and is then listed as a doubt.", "states": "All of these are r²SCAN+rVV10's, unless a key names another method. An atom's number is its place in the cell, and a bonded neighbour is any atom within about 1.3 times the sum of the covalent radii, which at a saddle can be a mere contact. Energies count from the surface before the step, with any arriving gas far away. An imaginary wavenumber is from DFT's curvature along a direction that the optimiser's model gave, so its size is a lower limit. A slab's gap and edges are those of the whole thin slab at its k-points, surface states and underside included, so they aren't the material's own. Where a molecule has no bound empty level, its LUMO is a state of its box. The dipole is the whole cell's, and is positive where its positive end is on top. Lists of vibrations hold the other atoms still, and so can give a smaller imaginary one. Positions are those of the molecule and the atoms that hold it, with the vacuum along +z."}, "known_errors": ["This method's transition states missed our check against measurements: r²SCAN+rVV10 put 18 of 19, mostly of small molecules on silicon and metals, lower against the gas than experiments do, and was off by 0.38 eV on average (76% of their mean size, or 3.7 decades in a rate at 250 °C), and rev-vdW-DF2 by 0.30 eV (59%). A second check judged r²SCAN+rVV10's mean errors by pass marks that we fixed beforehand. Its measurements are mostly of small molecules, and its desorptions mostly of weakly bound ones, near 200 K. The 55 free-energy barriers to desorption from metals were 22% off, mostly too high, which passes, but is no better than guessing one value for all (rev-vdW-DF2 was 30% off, mostly too low, and misses). Without Au and Ag r²SCAN+rVV10's error is 32%, which would miss. The 31 on bare oxides and graphite were 18% off, which passes (rev-vdW-DF2 was 29% off, and misses). The 20 prefactors of desorption were 1.5 decades off, mostly too high, which only just passes, but is no better than guessing one value for all. The 16 free-energy barriers to a first reaction on metals were 26% off, mostly too low, which misses (rev-vdW-DF2 was 26% off, mostly too low, and misses). The 14 free-energy barriers to a layer's decomposition on metals were 51% off, mostly too high, which misses, and is no better than guessing one value for all (rev-vdW-DF2 was 50% off, and misses). The worst was four times too high, in a perfect layer that left its fragments no free site, and 3 more layers gave no value. The 10 chances that a precursor reacts at a collision were 4.2 decades off, too high in 8, which misses, and is no better than guessing one value for all (rev-vdW-DF2 was 4.0 decades off, too high in 8, and misses). About half of those references are our estimates from the dose that saturates a face, whereas the calculation is for its best site. The 12 chances that H₂ or CH₄ reacts at a collision with a metal were 1.6 decades off, too high in 12, which passes (rev-vdW-DF2 was 1.0 decades off, too high in 10, and passes). The 43 full layers' densities were 27% off, which misses. On metals the outcome was right for 42 of 43 molecules that react on heating, and 18 of 27 that leave whole, which misses. Another 5 of its slowest cases hadn't ended. No rate was checked for a precursor of Mo, Ru or Hf, on a native oxide, or for any precursor on a layer.", "Outside the rates, energies are electronic ones, extrapolated to no smearing, with no zero-point, thermal or entropy terms and no spin–orbit coupling. They hold for this slab and coverage, and the slab's size wasn't varied for this case.", "The layer is one small, perfect patch, and its neighbours' rearranging adds noise to every energy. A molecule beside a gap, a step or an earlier loss may go much sooner. One that has made further bonds to the face or to its neighbours, which this layer leaves out, may go much later.", "These are calculated steps on ideal slabs, and no forecast of whether or where a film grows, even where the methods agree. A rule that we built on such steps called 22 of 50 published cases of selective deposition rightly (44%), where always saying “no selectivity” gets 25."], "binding": {"value": {"quantity": "adsorption energy, which is negative where it binds. With its sign turned it's the barrier to desorption, if none lies in the way of adsorption", "eV": {"r²SCAN+rVV10": -0.12, "HSE06-D3(BJ)": -0.14, "optB88-vdW": -0.14, "rev-vdW-DF2": -0.1, "ωB97M-V": -0.15}, "agreement": "The slab's 5 methods with dispersion agree on the sign, and span 0.05 eV, or 42% of r²SCAN+rVV10's value."}, "held_by": "no bond or hydrogen bond, going by distances", "shortest_distances_Å": {"its H to the face's Zr": 3.3}, "states": {"the surface alone": {"bonded_neighbours_Å": {"Zr101": "O80 1.99, O95 2.07, O112 2.09, O106 2.13, O110 2.21, O90 2.24"}, "bader_charges_e": {"Zr101": 2.64}, "gap_eV": {"r²SCAN+rVV10": 4.04, "HSE06-D3(BJ)": 5.16}, "band_edges_from_the_vacuum_eV": {"r²SCAN+rVV10": {"highest_filled": -5.67, "lowest_empty": -1.63}, "HSE06-D3(BJ)": {"highest_filled": -6.4, "lowest_empty": -1.24}}, "dipole_e_Å": 0.35}, "the free molecule": {"bonded_neighbours_Å": {"H163": "H164 0.74", "H164": "H163 0.74"}, "bader_charges_e": {"H163": 0.0, "H164": 0.0}, "homo_lumo_gap_eV": {"r²SCAN+rVV10": 10.91, "HSE06-D3(BJ)": 11.49}}, "the bound molecule": {"bonded_neighbours_Å": {"Zr101": "O80 1.99, O95 2.08, O112 2.09, O106 2.13, O110 2.21, O90 2.24", "H163": "H164 0.75", "H164": "H163 0.75"}, "bader_charges_e": {"Zr101": 2.65, "H163": 0.03, "H164": -0.04, "sum over the atoms from the gas": -0.01}, "gap_eV": {"r²SCAN+rVV10": 4.04, "HSE06-D3(BJ)": 5.16}, "dipole_e_Å": 0.34}}, "vibrations": {"method": "r²SCAN+rVV10, harmonic, with imaginary wavenumbers written as negative", "moving_atoms": "H2", "zero_point_energy_less_the_reactants_eV": 0.07, "wavenumbers_per_cm": [4325, 404, 342, 251, 191, 115]}, "positions_Å": "O80 4.54 2.92 12.44; O90 2.49 3.79 13.73; O95 6.57 3.95 14.17; Zr101 4.59 3.36 14.38; O106 4.20 5.39 14.91; O110 5.78 1.53 14.71; O112 3.38 1.83 15.13; H163 3.78 4.46 17.38; H164 3.98 3.85 17.75"}, "reactions": [{"sort": "the group's replacement by the co-reactant", "equation": "C₂H₅O* + H₂ → EtOH + H*", "reacting_bonds": {"where_the_path's_search_began": "at a Zr atom bonded to seven O, for the second molecule that was tried", "bonds_to_form": ["H164–O117", "H163–Zr92"], "bonds_to_break": ["H163–H164"], "bonds_free_to_break_or_stay": ["O117–Zr92", "O117–Zr105"]}, "outcome": "Two saddles were found on the path.", "values": [{"quantity": "barrier, from the bound molecule to the highest saddle", "eV": {"r²SCAN+rVV10": 1.33, "HSE06-D3(BJ)": 1.32, "optB88-vdW": 1.43, "rev-vdW-DF2": 1.34, "ωB97M-V": 1.54}, "agreement": "The slab's 5 methods with dispersion span 0.22 eV, or 17% of r²SCAN+rVV10's value."}, {"quantity": "energy of the highest saddle, from the reactants apart", "eV": {"r²SCAN+rVV10": 1.21, "HSE06-D3(BJ)": 1.18, "optB88-vdW": 1.29, "rev-vdW-DF2": 1.24, "ωB97M-V": 1.39}, "agreement": "The slab's 5 methods with dispersion agree on the sign, and span 0.21 eV, or 17% of r²SCAN+rVV10's value."}, {"quantity": "reaction energy with all the products on the surface, from the reactants apart", "eV": {"r²SCAN+rVV10": 0.88, "HSE06-D3(BJ)": 0.77, "optB88-vdW": 0.94, "rev-vdW-DF2": 0.9, "ωB97M-V": 0.84}, "agreement": "The slab's 5 methods with dispersion agree on the sign, and span 0.17 eV, or 19% of r²SCAN+rVV10's value."}, {"quantity": "reaction energy with the by-product in the gas, from the reactants apart", "eV": {"r²SCAN+rVV10": 2.04, "HSE06-D3(BJ)": 1.9, "optB88-vdW": 2.1, "rev-vdW-DF2": 1.92, "ωB97M-V": 2.07}, "agreement": "The slab's 5 methods with dispersion agree on the sign, and span 0.20 eV, or 10% of r²SCAN+rVV10's value."}, {"quantity": "desorption energy of the by-product, which includes the surface's relaxation afterwards, with no barrier searched for", "eV": {"r²SCAN+rVV10": 1.17, "HSE06-D3(BJ)": 1.13, "optB88-vdW": 1.16, "rev-vdW-DF2": 1.01, "ωB97M-V": 1.22}, "agreement": "The slab's 5 methods with dispersion agree on the sign, and span 0.21 eV, or 18% of r²SCAN+rVV10's value."}], "notes": ["Where two minima follow each other on the path, the saddle between them wasn't located. They can differ in conformation or in bonding."], "states": [{"state": "the path's start", "is": "a minimum", "energy_eV": 0.05, "lengths_Å": {"H164–O117": 3.26, "H163–Zr92": 4.66, "H163–H164": 0.75, "O117–Zr92": 2.18, "O117–Zr105": 2.23}, "other_bonds_since_the_reactants": "Zr92–O133 and Zr104–O133 formed"}, {"state": "saddle 1", "is": "a saddle", "energy_eV": 1.17, "lengths_Å": {"H164–O117": 2.12, "H163–Zr92": 2.97, "H163–H164": 0.75, "O117–Zr92": 3.84, "O117–Zr105": 1.97}, "angles_deg": {"H163–H164–O117": 157, "Zr92–O117–H164": 54, "Zr105–O117–H164": 115, "H164–H163–Zr92": 94, "O117–Zr92–H163": 47}, "imaginary_wavenumber_per_cm": 178, "bonded_neighbours_Å": {"Zr92": "O96 2.04, O113 2.08, O74 2.08, O84 2.13, O87 2.14, O89 2.23", "Zr105": "O117 1.97, O84 2.15, O112 2.15, O85 2.17, O110 2.19, O108 2.25, O141 2.49", "O117": "C116 1.40, Zr105 1.97", "H163": "H164 0.75", "H164": "H163 0.75"}, "bader_charges_e": {"Zr92": 2.64, "Zr105": 2.68, "O117": -1.23, "H163": -0.02, "H164": 0.0}, "gap_eV": {"r²SCAN+rVV10": 3.71, "HSE06-D3(BJ)": 4.87}, "dipole_e_Å": 0.26, "other_bonds_since_the_reactants": "Zr104–O133 formed"}, {"state": "intermediate 1", "is": "a minimum", "energy_eV": 0.87, "lengths_Å": {"H164–O117": 2.04, "H163–Zr92": 2.32, "H163–H164": 0.76, "O117–Zr92": 4.04, "O117–Zr105": 1.97}, "other_bonds_since_the_reactants": "Zr104–O133 formed"}, {"state": "intermediate 2", "is": "a minimum", "energy_eV": 0.79, "lengths_Å": {"H164–O117": 2.06, "H163–Zr92": 2.33, "H163–H164": 0.76, "O117–Zr92": 4.0, "O117–Zr105": 1.97}}, {"state": "saddle 2", "is": "a saddle", "energy_eV": 1.21, "lengths_Å": {"H164–O117": 1.25, "H163–Zr92": 2.03, "H163–H164": 0.96, "O117–Zr92": 3.97, "O117–Zr105": 2.16}, "angles_deg": {"H163–H164–O117": 169, "Zr92–O117–H164": 19, "Zr105–O117–H164": 85, "H164–H163–Zr92": 138, "O117–Zr92–H163": 21}, "imaginary_wavenumber_per_cm": 609, "bonded_neighbours_Å": {"Zr92": "H163 2.03, O96 2.05, O113 2.10, O74 2.13, O87 2.17, O84 2.20, O89 2.22", "Zr105": "O85 2.10, O84 2.10, O112 2.14, O110 2.16, O117 2.16, O108 2.24, O141 2.52", "O117": "H164 1.25, C116 1.43, Zr105 2.16", "H163": "H164 0.96, Zr92 2.03", "H164": "H163 0.96, O117 1.25"}, "bader_charges_e": {"Zr92": 2.61, "Zr105": 2.7, "O117": -1.17, "H163": -0.47, "H164": 0.41}, "gap_eV": {"r²SCAN+rVV10": 3.99, "HSE06-D3(BJ)": 5.06}, "dipole_e_Å": 0.25}, {"state": "the path's end", "is": "a minimum", "energy_eV": 0.88, "lengths_Å": {"H164–O117": 0.97, "H163–Zr92": 2.0, "H163–H164": 2.69, "O117–Zr92": 4.43, "O117–Zr105": 2.29}, "bonded_neighbours_Å": {"Zr92": "H163 2.00, O96 2.05, O113 2.11, O74 2.14, O84 2.20, O89 2.22, O87 2.22", "Zr105": "O84 2.05, O110 2.11, O85 2.14, O112 2.20, O108 2.26, O117 2.29, H163 2.13", "O117": "H164 0.97, C116 1.45, Zr105 2.29", "H163": "Zr92 2.00, Zr105 2.13", "H164": "O117 0.97"}, "bader_charges_e": {"Zr92": 2.6, "Zr105": 2.65, "O117": -1.16, "H163": -0.58, "H164": 0.6}, "gap_eV": {"r²SCAN+rVV10": 4.02, "HSE06-D3(BJ)": 5.12}, "dipole_e_Å": 0.48, "other_bonds_since_the_reactants": "Zr105–H163 formed"}, {"state": "the surface after the step", "is": "a minimum", "lengths_Å": {"H163–Zr92": 2.11}, "bonded_neighbours_Å": {"Zr92": "O96 2.04, O113 2.11, O74 2.14, O84 2.21, O89 2.21, O87 2.22, H163 2.11", "Zr105": "O84 2.03, O85 2.10, O110 2.13, O112 2.20, O108 2.23, O141 2.59, H163 2.12", "H163": "Zr92 2.11, Zr105 2.12"}, "bader_charges_e": {"Zr92": 2.62, "Zr105": 2.63, "H163": -0.61}, "gap_eV": {"r²SCAN+rVV10": 3.98, "HSE06-D3(BJ)": 5.03}, "band_edges_from_the_vacuum_eV": {"r²SCAN+rVV10": {"highest_filled": -5.83, "lowest_empty": -1.85}, "HSE06-D3(BJ)": {"highest_filled": -6.5, "lowest_empty": -1.48}}, "dipole_e_Å": 0.23, "other_bonds_since_the_reactants": "Zr105–H163 formed"}, {"state": "the leaving gas", "is": "a molecule of C₂H₆O", "lengths_Å": {"H164–O117": 0.96}, "bonded_neighbours_Å": {"O117": "H164 0.96, C116 1.43", "H164": "O117 0.96"}, "bader_charges_e": {"O117": -1.11, "H164": 0.56}, "homo_lumo_gap_eV": {"r²SCAN+rVV10": 6.35, "HSE06-D3(BJ)": 6.97}}], "vibrations_at_its_top": {"method": "r²SCAN+rVV10, harmonic, with imaginary wavenumbers written as negative", "moving_atoms": "C2H7O", "zero_point_energy_less_the_reactants_eV": 0.11, "wavenumbers_per_cm": [3101, 3093, 3022, 3017, 2979, 2019, 1538, 1510, 1494, 1475, 1422, 1384, 1320, 1228, 1169, 1106, 1075, 943, 888, 811, 488, 439, 377, 323, 194, 175, 137, 114, 73, -566]}, "positions_Å": {"saddle 2": "O74 2.46 9.28 11.87; O84 0.48 10.21 13.29; O85 -2.30 11.11 13.39; O87 3.32 7.34 13.43; O89 3.15 11.17 13.71; Zr92 2.27 9.16 13.99; O96 0.92 7.65 14.31; Zr105 -0.73 11.07 14.79; O108 -1.55 8.99 14.91; O110 0.79 12.61 14.73; O112 -1.63 12.98 15.14; O113 4.05 9.11 15.10; C115 -0.40 12.29 18.56; C116 0.56 11.38 17.82; O117 -0.11 10.62 16.81; H118 -1.15 11.71 19.10; H119 -0.92 12.96 17.87; H120 0.15 12.90 19.28; H121 1.37 11.96 17.37; H122 1.01 10.67 18.52; O141 -3.05 10.94 15.76; H163 1.69 9.84 15.81; H164 0.88 10.08 16.26", "the surface after the step": "O74 2.45 9.29 11.89; O84 0.46 10.27 13.18; O85 -2.27 11.08 13.39; O87 3.32 7.37 13.45; O89 3.15 11.19 13.71; Zr92 2.21 9.21 14.02; O96 0.91 7.66 14.25; Zr105 -0.64 11.02 14.71; O108 -1.51 8.99 14.95; O110 0.79 12.61 14.69; O112 -1.60 12.95 15.13; O113 4.01 9.15 15.12; O141 -2.98 10.92 15.80; H163 1.05 10.06 15.56"}}], "rates": {"about": "Rates are by transition-state theory, from each named method's energies on r²SCAN+rVV10's structures, with a value for each temperature. The spread is the range of the methods' logarithms. rev-vdW-DF2 and optB88-vdW are close kin, so their agreement shows little. Gases are ideal, with their translation, rigid rotation, symmetry number and spin. Calculated vibrations are r²SCAN+rVV10's harmonic ones, of the whole molecule and of the surface's light atoms that it engages. A small imaginary one counts as real, and any under 50 cm⁻¹ is raised to that. Every site is taken to cover 0.2 nm², to match the calculated one, to ignore its neighbours and to trap each molecule that strikes it while it's empty. Desorption follows from that by detailed balance. “At once” marks a constant over kT/h, about 10¹³ s⁻¹, where this theory fails and no spread is given. A reaction's rate is how fast an unreacted site is converted for good, if that were its only reaction. A layer's group that leaves as a molecule counts as lost only once it's in the gas. The rate includes the wait for a molecule, so it can't exceed the collisions, and methods that all reach that limit may still differ on the barrier. Tunnelling, other conformers and a weakly bound molecule's free gliding are left out, so the spread isn't the whole error. These are single steps on an ideal face, and not rates of growth.", "celsius": [150, 250, 350, 450], "gas_pressure_Pa": 10, "log10_collisions_with_a_site_per_second": [5.3, 5.2, 5.2, 5.1], "the_whole_molecule": {"vibrations": "calculated", "entropy_of_adsorption_J_per_mol_K_at_250_C_and_1_bar": -87, "desorption": {"log10_rate_constant_per_second": {"r²SCAN+rVV10": ["at once", "at once", "at once", "at once"], "rev-vdW-DF2": ["at once", "at once", "at once", "at once"], "optB88-vdW": ["at once", "at once", "at once", 13.2], "HSE06-D3(BJ)": [12.9, "at once", "at once", 13.2], "ωB97M-V": [12.8, 12.9, 13.0, 13.1]}}, "log10_share_of_sites_taken_if_it_did_not_react": {"r²SCAN+rVV10": [-7.9, -8.1, -8.1, -8.2], "rev-vdW-DF2": [-8.2, -8.3, -8.3, -8.3], "optB88-vdW": [-7.7, -7.9, -8.0, -8.0], "HSE06-D3(BJ)": [-7.7, -7.9, -8.0, -8.0], "ωB97M-V": [-7.5, -7.7, -7.9, -7.9], "spread": [0.7, 0.6, 0.4, 0.4]}}, "reactions": [{"equation": "C₂H₅O* + H₂ → EtOH + H*", "vibrations": "calculated", "over_its_transition_state_from_the_bound_molecule": {"log10_prefactor_per_second_at_250_C": 11.0, "arrhenius_activation_energy_eV_at_250_C": {"r²SCAN+rVV10": 1.3, "rev-vdW-DF2": 1.31, "optB88-vdW": 1.4, "HSE06-D3(BJ)": 1.29, "ωB97M-V": 1.52}, "log10_rate_constant_per_second": {"r²SCAN+rVV10": [-4.5, -1.5, 0.5, 1.9], "rev-vdW-DF2": [-4.7, -1.6, 0.4, 1.8], "optB88-vdW": [-5.7, -2.5, -0.4, 1.2], "HSE06-D3(BJ)": [-4.4, -1.4, 0.6, 2.0], "ωB97M-V": [-7.1, -3.6, -1.3, 0.4], "spread": [2.7, 2.2, 1.9, 1.6]}}, "log10_reverse_rate_constant_per_second": {"r²SCAN+rVV10": [9.7, 10.2, 10.6, 10.8], "rev-vdW-DF2": [9.7, 10.2, 10.5, 10.8], "optB88-vdW": [9.5, 10.1, 10.4, 10.7], "HSE06-D3(BJ)": [8.9, 9.6, 10.0, 10.3], "ωB97M-V": [7.2, 8.2, 8.8, 9.3], "spread": [2.5, 2.0, 1.8, 1.5]}, "desorption_of_its_by_product": {"log10_prefactor_per_second_at_250_C": 16.9, "arrhenius_activation_energy_eV_at_250_C": {"r²SCAN+rVV10": 1.03, "rev-vdW-DF2": 0.88, "optB88-vdW": 1.02, "HSE06-D3(BJ)": 0.99, "ωB97M-V": 1.09}, "log10_rate_constant_per_second": {"r²SCAN+rVV10": [4.6, 6.9, 8.5, 9.6], "rev-vdW-DF2": [6.4, 8.4, 9.7, 10.7], "optB88-vdW": [4.7, 7.0, 8.6, 9.7], "HSE06-D3(BJ)": [5.1, 7.3, 8.8, 9.9], "ωB97M-V": [3.9, 6.4, 8.1, 9.3], "spread": [2.5, 2.0, 1.6, 1.4]}}, "log10_chance_that_a_colliding_molecule_reacts_before_it_leaves": {"r²SCAN+rVV10": [-22.9, -18.1, -14.9, -12.6], "rev-vdW-DF2": [-21.4, -16.9, -13.9, -12.0], "optB88-vdW": [-23.6, -18.7, -15.4, -13.0], "HSE06-D3(BJ)": [-21.2, -16.7, -13.7, -11.7], "ωB97M-V": [-23.2, -18.3, -15.1, -13.0], "spread": [2.4, 2.0, 1.7, 1.3]}, "log10_rate_per_site_per_second": {"r²SCAN+rVV10": [-17.7, -12.9, -9.7, -7.5], "rev-vdW-DF2": [-16.1, -11.7, -8.8, -6.8], "optB88-vdW": [-18.3, -13.5, -10.2, -7.9], "HSE06-D3(BJ)": [-15.9, -11.5, -8.6, -6.6], "ωB97M-V": [-17.9, -13.1, -10.0, -7.9], "spread": [2.4, 2.0, 1.6, 1.3]}}]}, "notes_on_the_results": {"doubts": ["Every OH bridges two Zr, whereas half of those on the like face of HfO₂ are terminal, so the two differ in their sites as well as their cation."]}, "run_times": ["r²SCAN+rVV10 relaxation, with the learned potential PET-MAD choosing the steps, 5 runs (155 to 164 atoms): 163 to 232 s each on 16 vCPUs (Intel Xeon).", "r²SCAN+rVV10 single point, with a search for lower electronic states, 11 runs (155 to 164 atoms): 105 to 467 s each on 16 vCPUs (AMD EPYC, Intel Xeon).", "r²SCAN+rVV10 relaxation of a molecule in the DFT code, with the learned potential PET-MAD choosing the steps, 2 runs (2 to 9 atoms): 13 to 33 s each on 8 vCPUs (AMD EPYC).", "r²SCAN+rVV10 single point of a molecule in the DFT code, with a search for lower electronic states, 2 runs (2 to 9 atoms): 18 to 30 s each on 8 vCPUs (AMD EPYC).", "search for the step's paths with the learned potential PET-MAD and D3(BJ) (164 atoms): 4,393 s on 32 vCPUs (AMD EPYC).", "r²SCAN+rVV10 search for saddles and their ends in the DFT code, with the learned potential PET-MAD choosing the steps (164 atoms): 3,842 s on 16 vCPUs (Intel Xeon).", "anneals by molecular dynamics, and relaxations with a learned potential, and not DFT (155 atoms): 60 s on one shared H100.", "rev-vdW-DF2 single point of a molecule in the DFT code, with a search for lower electronic states, 2 runs (2 to 9 atoms): 10 to 40 s each on 8 vCPUs (AMD EPYC, Intel Xeon).", "optB88-vdW single point of a molecule in the DFT code, with a search for lower electronic states, 2 runs (2 to 9 atoms): 10 to 39 s each on 8 vCPUs (AMD EPYC, Intel Xeon).", "HSE06-D3(BJ) single point of a molecule in the DFT code, with a search for lower electronic states, 2 runs (2 to 9 atoms): 9 to 50 s each on 8 vCPUs (AMD EPYC, Intel Xeon).", "ωB97M-V single point of a molecule in the DFT code, with a search for lower electronic states, 2 runs (2 to 9 atoms): 25 to 140 s each on 8 vCPUs (AMD EPYC, Intel Xeon).", "rev-vdW-DF2 single point, with a search for lower electronic states (162 atoms): 61 s on 16 vCPUs (AMD EPYC).", "optB88-vdW single point, with a search for lower electronic states (162 atoms): 282 s on 16 vCPUs (Intel Xeon).", "HSE06-D3(BJ) single point, with a search for lower electronic states (162 atoms): 1,116 s on 16 vCPUs (Intel Xeon).", "ωB97M-V single point, with a search for lower electronic states (162 atoms): 4,827 s on 16 vCPUs (Intel Xeon).", "rev-vdW-DF2 single points on 5 structures in the DFT code, with a search for lower electronic states (164 atoms): 415 s on 16 vCPUs (AMD EPYC).", "optB88-vdW single points on 5 structures in the DFT code, with a search for lower electronic states (164 atoms): 777 s on 16 vCPUs (Intel Xeon).", "HSE06-D3(BJ) single points on 5 structures in the DFT code, with a search for lower electronic states (164 atoms): 14,924 s on 16 vCPUs (Intel Xeon).", "ωB97M-V single points on 5 structures in the DFT code, with a search for lower electronic states (164 atoms): 9,229 s on 16 vCPUs (AMD EPYC).", "r²SCAN+rVV10 force constants by finite differences in the DFT code, 5 runs (155 to 164 atoms): 438 to 2,720 s each on 16 vCPUs (Intel Xeon).", "r²SCAN+rVV10 force constants by finite differences in the DFT code, 2 runs (2 to 9 atoms): 25 to 225 s each on 8 vCPUs (AMD EPYC)."]}